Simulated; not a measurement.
{"formula": "PbO", "space_group": "Pbcm", "property": "quasiparticle band gap", "method": {"name": "G₀W₀ from r²SCAN, without phonons or spin–orbit coupling, but for the values that name the coupling", "program": "dft", "known_error": "In our tests on nine simple compounds of Tl, Pb or Bi, G₀W₀ from r²SCAN was 0.3 eV too wide on average with spin–orbit coupling."}, "notes": ["For the gap with spin–orbit coupling, each band edge is moved as the coupling moves it in r²SCAN.", "The DFT code gives the quasiparticle levels, and our own scripts extrapolate them in plane waves and k-points and interpolate them onto a denser mesh of k-points.", "Coordinates of k are in the reciprocal axes of the conventional cell."], "values": {"band_gap_eV": 3.2, "gap_type": "indirect", "valence_top_at": "Γ", "conduction_bottom_at": "near k = (0.5, 0.44, 0.36)", "least_direct_gap_eV": 3.52, "least_direct_gap_at": "near k = (0.5, 0.43, 0.36)", "numerical_error_eV": 0.09, "quasiparticle_weight_at_valence_top": 0.75, "quasiparticle_weight_at_conduction_bottom": 0.81, "gap_between_the_same_states_in_r²SCAN_eV": 2.47, "gap_between_the_same_states_with_bare_exchange_eV": 8.8, "band_gap_with_spin_orbit_eV": 3.08, "least_direct_gap_with_spin_orbit_eV": 3.42}, "measured": ["The measured band gap is 2.7 eV, at an unstated temperature, taken here to be of the form with space group Pbcm (quoted by Perry and Wilkinson, Applied Physics A, 2007).", "A measured gap includes the effects of vibrations and of spin–orbit coupling, which usually narrow it, and an optical one is lower again by the exciton's binding. Where the gap is indirect, a value that isn't said to be direct or indirect may be the lowest direct gap.", "Measured: band gap 2.8 eV (massicot (β), approximate value).", "Measured: band gap 2.7 eV (β-PbO massicot, orthorhombic).", "Measured: band gap 2.8 eV (massicot).", "Measured on PbO (P4/nmm): smallest direct gap 2.84 eV (300 K, optical absorption)."], "structure": {"cell": {"a": 5.93, "b": 5.509, "c": 4.706}, "sites": [["Pb", "4d", 0.2298, 0.0109, 0.25], ["O", "4d", 0.1329, 0.407, 0.25]], "relaxed_in": "r²SCAN+rVV10", "starting_structure": "a measured one from the Crystallography Open Database"}, "ground_state": {"method": "r²SCAN+rVV10", "program": "dft", "energy_above_hull_meV_per_atom": 0, "band_gap_eV": 2.43, "band_gap_with_spin_orbit_eV": 2.31, "magnetic_order": "none"}, "notes_on_the_results": {"notes": ["G₀W₀ starts from r²SCAN without rVV10, whose gap on this structure is 2.46 eV.", "On 32 k-points, with the screening and the empty bands cut off at 100 eV, G₀W₀'s gap is an unconverged 2.87 eV. Extrapolating the mesh, from 16 and 32 points, changes that by −0.02 eV. Extrapolating the basis, by runs with harder PAW files and cutoffs of up to 260 eV on a coarser mesh, and by a remainder that is fitted to higher cutoffs in small cells, changes it by +0.35 eV. An edge lies between the mesh's points, where the correction is interpolated. The numerical error is about ±0.09 eV, mostly from the basis."]}, "run_times": {"this_property": ["G₀W₀@r²SCAN quasiparticle energies with their ground state, 6 runs (8 atoms): from 9 s (4 k-points, 389 bands, 100 eV screening cutoff) to 57 s (4 k-points, 1,520 bands, 260 eV screening cutoff) on 4 vCPUs (AMD EPYC), summing to 2.6 min.", "r²SCAN+rVV10 single point with band energies, 2 runs (8 atoms, 72 k-points): 5 s (bands at 7 k-points) and 7 s (bands at 3 k-points) on 4 vCPUs.", "r²SCAN single point, 2 runs (8 atoms): 4 s (240 k-points) and 5 s (72 k-points) on 4 vCPUs (AMD EPYC 9R45).", "r²SCAN single point with band energies, 5 runs (8 atoms, 72 k-points): from 4 s (bands at 15 k-points) to 12 s (bands at 49 k-points) on 4 vCPUs, summing to 34 s.", "r²SCAN+SOC single point with band energies (8 atoms, 72 k-points, with a search for the band edges over many further k-points): 7 s on 16 vCPUs (AMD EPYC).", "Together these used 16 vCPU-minutes."]}}